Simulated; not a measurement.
{"material": "β-Al₀.₅In₀.₂₅Ga₁.₂₅O₃/β-Al₀.₂₅Ga₁.₇₅O₃ on β-Al₀.₅In₀.₂₅Ga₁.₂₅O₃(001)", "family": "junctions of β-Ga₂O₃'s alloys", "design": {"substrate": "beta-Al0.5In0.25Ga1.25O3", "face": "001", "first": "beta-Al0.5In0.25Ga1.25O3", "second": "beta-Al0.25Ga1.75O3"}, "junction": "β-Al₀.₅In₀.₂₅Ga₁.₂₅O₃/β-Al₀.₂₅Ga₁.₇₅O₃ on β-Al₀.₅In₀.₂₅Ga₁.₂₅O₃(001)", "structure": "β-gallia", "substrate": "β-Al₀.₅In₀.₂₅Ga₁.₂₅O₃", "face": "(001)", "method": {"program": "dft", "version": "0.2.0 for most permittivities and relaxations of superlattices", "settings": "PAW at 520 eV. Each layer is relaxed in r²SCAN as a strained bulk crystal. Its band edges are those of a dielectric-dependent hybrid, which is PBE0 with its share of exact exchange set once to the inverse of the layer's electronic permittivity in r²SCAN. r²SCAN adds the shifts from a finer k-mesh and from spin–orbit coupling. The potentials at the atoms of an r²SCAN superlattice line up the two layers, whose middles are held while the interfaces relax, and the barriers are the mean of its two interfaces'."}, "check_against_measurements": {"summary": "The barrier for electrons was compared with 10 measured junctions of β-(Al,Ga)₂O₃ on β-Ga₂O₃ (Bhuiyan et al., 2020, 2021 and 2023; Wakabayashi et al., 2018), each a valence offset from photoemission plus measured gaps, with up to 52% Al, which was rounded to eighths. Its mean error was 0.07 eV in a value and 0.12 eV in a change between two junctions, but nine of the ten come from one laboratory and are uncertain by 0.15 to 0.2 eV, and four are on (100), which isn't offered here since its calculated value depends by up to 0.2 eV on where the alloy's cell is cut. The barrier for holes, on which the type of alignment rests, failed its check, and the face's effect, alloys with In or more Al, other substrates and the gaps are unchecked.", "properties": {"barrier for electrons": {"bar": "met", "least_change_taken_as_resolved": "0.2 eV"}}, "failed": {"barrier for holes": "an error in a change of 0.133 eV, against a bar of 0.06 and 0.125 for predicting no change"}}, "warnings": "An alloy is one small ordered cell, the interfaces are undoped, and the atoms don't vibrate. Whether a layer could be grown, or would relax its strain, separate or take another structure, is untested.", "definitions": "The barrier for electrons is the second layer's conduction edge less the first's, and that for holes is the first's valence edge less the second's. Of the four methods, the last is the result, and the only one that the check against measurements speaks of. The substrate only sets the lattice in the plane. Strain is positive under tension, against a lattice that in an alloy is interpolated linearly between calculated ones.", "barriers_from_the_first_layer_into_the_second_eV": {"r²SCAN": {"electrons": -0.031, "holes": 0.098}, "HSE06": {"electrons": 0.001, "holes": 0.103}, "dielectric-dependent hybrid": {"electrons": -0.02, "holes": 0.064}, "that hybrid with spin–orbit coupling": {"electrons": -0.02, "holes": 0.064}}, "calculated_alignment": "between straddling and staggered, as one barrier is under 0.1 eV", "layers": [{"material": "β-Al₀.₅In₀.₂₅Ga₁.₂₅O₃", "is_an_ordered_model_of_an_alloy": true, "strains_along_the_cell_vectors_in_the_plane_percent": [0.0, 0.0], "principal_strains_in_the_plane_percent": [-0.0, -0.0], "strain_along_the_growth_percent": 0.21, "mean_bonds_A": {"In–O": 2.136, "Al–O": 1.959, "Ga–O": 2.0, "Ga–O in tetrahedra": 1.848}, "electronic_permittivity_r2scan": 3.6, "share_of_exact_exchange": 0.278, "orbitals_of_the_edges_r2scan": {"valence": {"O 2p": 0.983, "Ga 3d": 0.009}, "conduction": {"O 2s": 0.293, "O 2p": 0.064, "In 5s": 0.135, "Al 3s": 0.077, "Ga 4s": 0.417, "Ga 4p": 0.008}}, "gap_eV": {"r²SCAN": 3.0, "HSE06": 4.1, "dielectric-dependent hybrid": 5.104, "that hybrid with spin–orbit coupling": 5.105}, "structure_before_relaxing_A": {"symbols": ["O", "O", "O", "O", "O", "O", "O", "O", "O", "O", "O", "O", "In", "Al", "Ga", "Al", "Ga", "Ga", "Ga", "Ga"], "cell": [[12.324, 0.0, 0.0], [0.0, 3.054, 0.0], [-1.345803, 0.0, 5.656095]], "positions": [[1.885422, 0.0, 0.62217], [8.047422, 1.527, 0.62217], [5.766833, 0.0, 1.453616], [11.928833, 1.527, 1.453616], [9.603832, 0.0, 2.471714], [3.441832, 1.527, 2.471714], [1.374365, 0.0, 3.184381], [7.536365, 1.527, 3.184381], [5.211364, 0.0, 4.202479], [-0.950636, 1.527, 4.202479], [9.092775, 0.0, 5.033925], [2.930775, 1.527, 5.033925], [7.711258, 0.0, 1.776014], [1.549258, 1.527, 1.776014], [3.266939, 0.0, 3.880081], [9.428939, 1.527, 3.880081], [10.93895, 0.0, 1.159499], [4.77695, 1.527, 1.159499], [0.039247, 0.0, 4.496596], [6.201247, 1.527, 4.496596]]}, "structure_after_relaxing_A": {"symbols": ["O", "O", "O", "O", "O", "O", "O", "O", "O", "O", "O", "O", "In", "Al", "Ga", "Al", "Ga", "Ga", "Ga", "Ga"], "cell": [[12.324, 0.0, 0.0], [0.0, 3.054, 0.0], [-1.359849, 0.0, 5.667762]], "positions": [[1.830222, -0.0, 0.669733], [8.116457, 1.527, 0.48028], [5.604048, -0.0, 1.37637], [12.005804, 1.527, 1.488882], [9.742717, 0.0, 2.602324], [3.31416, 1.527, 2.415688], [1.324118, -0.0, 3.151851], [7.640486, 1.527, 3.358929], [5.148751, -0.0, 4.127637], [-0.947633, 1.527, 4.258797], [9.253909, 0.0, 5.078506], [2.866158, 1.527, 4.970337], [7.69747, -0.0, 1.81717], [1.495562, 1.527, 1.787469], [3.204988, -0.0, 3.816988], [9.537588, 1.527, 3.981693], [11.011238, 0.0, 1.214052], [4.618577, 1.527, 1.088569], [0.041475, 0.0, 4.537378], [6.135412, 1.527, 4.454961]]}}, {"material": "β-Al₀.₂₅Ga₁.₇₅O₃", "is_an_ordered_model_of_an_alloy": true, "strains_along_the_cell_vectors_in_the_plane_percent": [1.03, 1.03], "principal_strains_in_the_plane_percent": [1.03, 1.03], "strain_along_the_growth_percent": -0.62, "mean_bonds_A": {"Al–O": 1.954, "Ga–O": 2.004, "Ga–O in tetrahedra": 1.85}, "electronic_permittivity_r2scan": 3.68, "share_of_exact_exchange": 0.272, "orbitals_of_the_edges_r2scan": {"valence": {"O 2p": 0.985, "Ga 3d": 0.011}, "conduction": {"O 2s": 0.311, "O 2p": 0.026, "Al 3s": 0.041, "Ga 4s": 0.612, "Ga 4p": 0.01}}, "gap_eV": {"r²SCAN": 3.067, "HSE06": 4.203, "dielectric-dependent hybrid": 5.148, "that hybrid with spin–orbit coupling": 5.149}, "structure_before_relaxing_A": {"symbols": ["O", "O", "O", "O", "O", "O", "O", "O", "O", "O", "O", "O", "Al", "Ga", "Ga", "Ga", "Ga", "Ga", "Ga", "Ga"], "cell": [[12.324, 0.0, 0.0], [0.0, 3.054, 0.0], [-1.375362, 0.0, 5.582643]], "positions": [[1.88217, 0.0, 0.614091], [8.04417, 1.527, 0.614091], [5.759236, 0.0, 1.434739], [11.921236, 1.527, 1.434739], [9.590915, 0.0, 2.439615], [3.428915, 1.527, 2.439615], [1.357723, 0.0, 3.143028], [7.519723, 1.527, 3.143028], [5.189402, 0.0, 4.147904], [-0.972598, 1.527, 4.147904], [9.066468, 0.0, 4.968553], [2.904468, 1.527, 4.968553], [7.701976, 0.0, 1.75295], [1.539976, 1.527, 1.75295], [3.246662, 0.0, 3.829693], [9.408662, 1.527, 3.829693], [10.932891, 0.0, 1.144442], [4.770891, 1.527, 1.144442], [0.015747, 0.0, 4.438201], [6.177747, 1.527, 4.438201]]}, "structure_after_relaxing_A": {"symbols": ["O", "O", "O", "O", "O", "O", "O", "O", "O", "O", "O", "O", "Al", "Ga", "Ga", "Ga", "Ga", "Ga", "Ga", "Ga"], "cell": [[12.324, 0.0, 0.0], [0.0, 3.054, 0.0], [-1.400658, 0.0, 5.582143]], "positions": [[1.841617, -0.0, 0.59777], [7.978485, 1.527, 0.657093], [5.830164, 0.0, 1.457637], [11.908976, 1.527, 1.433561], [9.511795, -0.0, 2.390689], [3.430014, 1.527, 2.430828], [1.357869, 0.0, 3.153868], [7.500389, 1.527, 3.114851], [5.183818, 0.0, 4.15313], [-1.022447, 1.527, 4.124366], [9.040374, -0.0, 4.96116], [2.932411, 1.527, 4.9974], [7.67853, -0.0, 1.75668], [1.522491, 1.527, 1.749302], [3.265226, 0.0, 3.843185], [9.379982, 1.527, 3.807822], [10.914668, -0.0, 1.151037], [4.828608, 1.527, 1.183212], [-0.026075, -0.0, 4.410005], [6.176529, 1.527, 4.447835]]}}], "superlattice": {"thicknesses_A": {"β-Al₀.₂₅Ga₁.₇₅O₃": 14.0, "β-Al₀.₅In₀.₂₅Ga₁.₂₅O₃": 14.2}, "atoms_held": [1, 4, 7, 10, 13, 16, 19, 21, 23, 25, 26, 28, 31, 34, 37, 39, 41, 44, 46, 48, 51, 53, 54, 56, 58, 60, 63, 66, 69, 72, 75, 78, 80, 82, 85, 88, 91, 93, 95, 98], "structure_before_relaxing_A": {"symbols": ["O", "O", "O", "O", "O", "O", "O", "O", "O", "O", "O", "O", "O", "O", "O", "O", "O", "O", "O", "O", "O", "O", "O", "O", "O", "O", "O", "O", "O", "O", "Al", "Al", "Al", "Ga", "Ga", "Ga", "Ga", "Ga", "Ga", "Ga", "Ga", "Ga", "Ga", "Ga", "Ga", "Ga", "Ga", "Ga", "Ga", "Ga", "O", "O", "O", "O", "O", "O", "O", "O", "O", "O", "O", "O", "O", "O", "O", "O", "O", "O", "O", "O", "O", "O", "O", "O", "O", "O", "O", "O", "O", "O", "In", "In", "Al", "Al", "Ga", "Ga", "Ga", "Al", "Al", "Al", "Ga", "Ga", "Ga", "Ga", "Ga", "Ga", "Ga", "Ga", "Ga", "Ga"], "cell": [[12.324, 0.0, 0.0], [0.0, 3.054, 0.0], [5.422732, 0.0, 28.124763]], "positions": [[1.841617, 0.0, 0.59777], [12.764959, 0.0, 6.179913], [11.364301, 0.0, 11.762056], [7.978485, 1.527, 0.657093], [6.577827, 1.527, 6.239236], [5.177169, 1.527, 11.821379], [5.830164, 0.0, 1.457637], [4.429506, 0.0, 7.03978], [3.028848, 0.0, 12.621923], [11.908976, 1.527, 1.433561], [10.508318, 1.527, 7.015704], [9.10766, 1.527, 12.597847], [9.511795, 0.0, 2.390689], [8.111137, 0.0, 7.972832], [6.710479, 0.0, 13.554975], [3.430014, 1.527, 2.430828], [2.029356, 1.527, 8.012971], [12.952698, 1.527, 13.595114], [1.357869, 0.0, 3.153868], [12.281211, 0.0, 8.736011], [7.500389, 1.527, 3.114851], [6.099731, 1.527, 8.696994], [5.183818, 0.0, 4.15313], [3.78316, 0.0, 9.735273], [11.301553, 1.527, 4.124366], [9.900895, 1.527, 9.706509], [9.040374, 0.0, 4.96116], [7.639716, 0.0, 10.543303], [2.932411, 1.527, 4.9974], [13.855753, 1.527, 10.579543], [7.67853, 0.0, 1.75668], [6.277872, 0.0, 7.338823], [4.877214, 0.0, 12.920966], [1.522491, 1.527, 1.749302], [12.445833, 1.527, 7.331445], [11.045175, 1.527, 12.913588], [3.265226, 0.0, 3.843185], [1.864568, 0.0, 9.425328], [9.379982, 1.527, 3.807822], [7.979324, 1.527, 9.389965], [10.914668, 0.0, 1.151037], [9.51401, 0.0, 6.73318], [8.113352, 0.0, 12.315323], [4.828608, 1.527, 1.183212], [3.42795, 1.527, 6.765355], [14.351292, 1.527, 12.347498], [12.297925, 0.0, 4.410005], [10.897267, 0.0, 9.992148], [6.176529, 1.527, 4.447835], [4.775871, 1.527, 10.029978], [9.972653, 0.0, 17.458972], [8.612804, 0.0, 23.126734], [3.934888, 1.527, 17.269519], [14.899039, 1.527, 22.937281], [13.746479, 0.0, 18.165609], [12.38663, 0.0, 23.833371], [7.824235, 1.527, 18.278121], [6.464386, 1.527, 23.945883], [5.561148, 0.0, 19.391563], [16.525299, 0.0, 25.059325], [11.456591, 1.527, 19.204927], [10.096742, 1.527, 24.872689], [10.826398, 0.0, 14.273328], [9.466549, 0.0, 19.94109], [8.1067, 0.0, 25.608852], [4.818766, 1.527, 14.480406], [15.782917, 1.527, 20.148168], [14.423068, 1.527, 25.81593], [14.651031, 0.0, 15.249114], [13.291182, 0.0, 20.916876], [11.931333, 0.0, 26.584638], [8.554647, 1.527, 15.380274], [7.194798, 1.527, 21.048036], [5.834949, 1.527, 26.715798], [6.432189, 0.0, 16.199983], [5.07234, 0.0, 21.867745], [16.036491, 0.0, 27.535507], [12.368438, 1.527, 16.091814], [11.008589, 1.527, 21.759576], [9.64874, 1.527, 27.427338], [15.839901, 0.0, 18.606409], [14.480052, 0.0, 24.274171], [9.637993, 1.527, 18.576708], [8.278144, 1.527, 24.24447], [12.707268, 0.0, 14.938465], [11.347419, 0.0, 20.606227], [9.98757, 0.0, 26.273989], [6.715868, 1.527, 15.10317], [5.356019, 1.527, 20.770932], [16.32017, 1.527, 26.438694], [6.829669, 0.0, 18.003291], [5.46982, 0.0, 23.671053], [12.761008, 1.527, 17.877808], [11.401159, 1.527, 23.54557], [9.543755, 0.0, 15.658855], [8.183906, 0.0, 21.326617], [6.824057, 0.0, 26.994379], [3.313692, 1.527, 15.576438], [14.277843, 1.527, 21.2442], [12.917994, 1.527, 26.911962]]}, "structure_after_relaxing_A": {"symbols": ["O", "O", "O", "O", "O", "O", "O", "O", "O", "O", "O", "O", "O", "O", "O", "O", "O", "O", "O", "O", "O", "O", "O", "O", "O", "O", "O", "O", "O", "O", "Al", "Al", "Al", "Ga", "Ga", "Ga", "Ga", "Ga", "Ga", "Ga", "Ga", "Ga", "Ga", "Ga", "Ga", "Ga", "Ga", "Ga", "Ga", "Ga", "O", "O", "O", "O", "O", "O", "O", "O", "O", "O", "O", "O", "O", "O", "O", "O", "O", "O", "O", "O", "O", "O", "O", "O", "O", "O", "O", "O", "O", "O", "In", "In", "Al", "Al", "Ga", "Ga", "Ga", "Al", "Al", "Al", "Ga", "Ga", "Ga", "Ga", "Ga", "Ga", "Ga", "Ga", "Ga", "Ga"], "cell": [[12.324, 0.0, 0.0], [0.0, 3.054, 0.0], [5.422732, 0.0, 28.124763]], "positions": [[1.85583, 0.0, 0.583756], [12.764959, 0.0, 6.179913], [11.351346, -0.0, 11.769595], [7.95142, 1.527, 0.660505], [6.577827, 1.527, 6.239236], [5.218728, 1.527, 11.842928], [5.815901, 0.0, 1.421966], [4.429506, 0.0, 7.03978], [3.074302, 0.0, 12.658337], [11.915404, 1.527, 1.459511], [10.508318, 1.527, 7.015704], [9.091814, 1.527, 12.59785], [9.508304, 0.0, 2.378699], [8.111137, 0.0, 7.972832], [6.751008, -0.0, 13.649804], [3.43101, 1.527, 2.419148], [2.029356, 1.527, 8.012971], [12.957486, 1.527, 13.577143], [1.361843, 0.0, 3.153522], [12.281211, 0.0, 8.736011], [7.49544, 1.527, 3.111358], [6.099731, 1.527, 8.696994], [5.186058, 0.0, 4.142944], [3.78316, 0.0, 9.735273], [11.299065, 1.527, 4.131131], [9.900895, 1.527, 9.706509], [9.040374, 0.0, 4.96116], [7.636574, -0.0, 10.553427], [2.932411, 1.527, 4.9974], [13.876911, 1.527, 10.590435], [7.664598, -0.0, 1.766538], [6.277872, 0.0, 7.338823], [4.945168, 0.0, 12.96305], [1.524911, 1.527, 1.737894], [12.445833, 1.527, 7.331445], [11.014234, 1.527, 12.921455], [3.26276, -0.0, 3.839618], [1.864568, 0.0, 9.425328], [9.384292, 1.527, 3.804446], [7.979324, 1.527, 9.389965], [10.928302, 0.0, 1.144151], [9.51401, 0.0, 6.73318], [8.097398, -0.0, 12.339762], [4.807448, 1.527, 1.149764], [3.42795, 1.527, 6.765355], [14.383706, 1.527, 12.354899], [12.297925, 0.0, 4.410005], [10.894185, -0.0, 9.998892], [6.176529, 1.527, 4.447835], [4.783781, 1.527, 10.047221], [9.946705, -0.0, 17.445685], [8.612804, 0.0, 23.126734], [3.976556, 1.527, 17.265659], [14.899039, 1.527, 22.937281], [13.746479, 0.0, 18.165609], [12.379711, -0.0, 23.822557], [7.824235, 1.527, 18.278121], [6.472229, 1.527, 23.962954], [5.561148, 0.0, 19.391563], [16.508255, -0.0, 25.035589], [11.456591, 1.527, 19.204927], [10.111622, 1.527, 24.892783], [10.849717, -0.0, 14.321963], [9.466549, 0.0, 19.94109], [8.136279, 0.0, 25.623733], [4.799797, 1.527, 14.331456], [15.782917, 1.527, 20.148168], [14.406983, 1.527, 25.83344], [14.689244, -0.0, 15.317404], [13.291182, 0.0, 20.916876], [11.987887, 0.0, 26.603898], [8.497842, 1.527, 15.325273], [7.194798, 1.527, 21.048036], [5.799855, 1.527, 26.691313], [6.390384, -0.0, 16.169408], [5.07234, 0.0, 21.867745], [15.979526, -0.0, 27.479441], [12.375964, 1.527, 16.103208], [11.008589, 1.527, 21.759576], [9.757124, 1.527, 27.490016], [15.839901, 0.0, 18.606409], [14.450447, -0.0, 24.27781], [9.637993, 1.527, 18.576708], [8.299561, 1.527, 24.250313], [12.763905, 0.0, 14.96945], [11.347419, 0.0, 20.606227], [10.034212, 0.0, 26.317511], [6.631149, 1.527, 15.051936], [5.356019, 1.527, 20.770932], [16.288966, 1.527, 26.39191], [6.818171, 0.0, 17.983238], [5.46982, 0.0, 23.671053], [12.7682, 1.527, 17.880987], [11.401159, 1.527, 23.54557], [9.498564, -0.0, 15.650702], [8.183906, 0.0, 21.326617], [6.797449, 0.0, 26.932328], [3.38049, 1.527, 15.548778], [14.277843, 1.527, 21.2442], [12.947802, 1.527, 27.013179]]}}, "run_times": ["r²SCAN relaxation of a strained layer in the DFT code, 2 runs (20 atoms): 25 to 56 s each on 16 vCPUs (AMD EPYC, Intel Xeon).", "r²SCAN bands and permittivity of a strained layer in the DFT code, 2 runs (20 atoms): 82 to 144 s each on 16 vCPUs (AMD EPYC, Intel Xeon).", "r²SCAN, HSE06, dielectric-dependent hybrid and spin–orbit levels of a strained layer in the DFT code, 2 runs (20 atoms): 68 to 77 s each on 16 vCPUs (AMD EPYC).", "r²SCAN relaxation of the superlattice (100 atoms): 78 s on 16 vCPUs (AMD EPYC)."]}